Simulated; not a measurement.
{"formula": "Sr14Al8As3", "space_group": "R-3", "property": "electric field gradients and quadrupole couplings", "method": {"name": "r²SCAN", "program": "dft", "known_error": "These runs use the DFT code's usual PAW data, as the ground state did."}, "notes": ["The gradients are for atoms at rest. Vzz is the tensor's principal value of largest size. A coupling is the size of eQVzz/h, for the isotope's tabulated quadrupole moment Q (Stone, IAEA, INDC(NDS)-0833, 2021). A site's number counts its element's sites in the structure's order.", "The gradients are those of the magnetic state, whose order, uneven filling of the orbitals or slight distortion can give a site a gradient or an asymmetry that the structure's symmetry forbids. Where it makes a site's atoms differ, the largest is given. An NQR line leaves out the hyperfine field of that order, which would split it."], "caution": "Some of these results are doubtful; see the notes after them.", "structure": {"cell": {"a": 11.907, "c": 39.901}, "sites": [["Sr", "3a", 0, 0, 0], ["Sr", "3b", 0, 0, 0.5], ["Sr", "6c", 0, 0, 0.0915], ["Sr", "18f", 0.0027, 0.3745, 0.7896], ["Sr", "18f", 0.007, 0.494, 0.3034], ["Sr", "18f", 0.0211, 0.7308, 0.784], ["Sr", "18f", 0.0855, 0.8663, 0.2899], ["Al", "6c", 0, 0, 0.223], ["Al", "6c", 0, 0, 0.3569], ["Al", "18f", 0.0054, 0.8724, 0.1672], ["Al", "18f", 0.0557, 0.9084, 0.4143], ["As", "18f", 0.0678, 0.5458, 0.6171]], "relaxed_in": "r²SCAN", "starting_structure": "a guess, made by putting other elements into another crystal's structure, and relaxing or resizing it with learned potentials"}, "values": {"sites": {"Sr1": {"Vzz_1e21_V_per_m2": -0.12, "asymmetry": 0.0, "isotope": "87Sr", "quadrupole_coupling_size_MHz": 0.855, "highest_NQR_line_MHz": 0.142}, "Sr2": {"Vzz_1e21_V_per_m2": -3.71, "asymmetry": 0.0, "isotope": "87Sr", "quadrupole_coupling_size_MHz": 27.3, "highest_NQR_line_MHz": 4.55}, "Sr3": {"Vzz_1e21_V_per_m2": -2.97, "asymmetry": 0.0, "isotope": "87Sr", "quadrupole_coupling_size_MHz": 21.9, "highest_NQR_line_MHz": 3.65}, "Sr4": {"Vzz_1e21_V_per_m2": -4.52, "asymmetry": 0.75, "isotope": "87Sr", "quadrupole_coupling_size_MHz": 33.4, "highest_NQR_line_MHz": 5.3}, "Sr5": {"Vzz_1e21_V_per_m2": -3.27, "asymmetry": 0.27, "isotope": "87Sr", "quadrupole_coupling_size_MHz": 24.1, "highest_NQR_line_MHz": 4.0}, "Sr6": {"Vzz_1e21_V_per_m2": 3.28, "asymmetry": 0.69, "isotope": "87Sr", "quadrupole_coupling_size_MHz": 24.2, "highest_NQR_line_MHz": 3.87}, "Sr7": {"Vzz_1e21_V_per_m2": 2.55, "asymmetry": 0.57, "isotope": "87Sr", "quadrupole_coupling_size_MHz": 18.8, "highest_NQR_line_MHz": 3.05}, "Al1": {"Vzz_1e21_V_per_m2": -1.27, "asymmetry": 0.0, "isotope": "27Al", "quadrupole_coupling_size_MHz": 4.49, "highest_NQR_line_MHz": 1.35}, "Al2": {"Vzz_1e21_V_per_m2": -1.47, "asymmetry": 0.0, "isotope": "27Al", "quadrupole_coupling_size_MHz": 5.2, "highest_NQR_line_MHz": 1.56}, "Al3": {"Vzz_1e21_V_per_m2": -1.04, "asymmetry": 0.28, "isotope": "27Al", "quadrupole_coupling_size_MHz": 3.7, "highest_NQR_line_MHz": 1.09}, "Al4": {"Vzz_1e21_V_per_m2": -1.91, "asymmetry": 0.79, "isotope": "27Al", "quadrupole_coupling_size_MHz": 6.77, "highest_NQR_line_MHz": 1.85}, "As": {"Vzz_1e21_V_per_m2": 2.69, "asymmetry": 0.99, "isotope": "75As", "quadrupole_coupling_size_MHz": 20.2, "highest_NQR_line_MHz": 11.7}}}, "ground_state": {"method": "r²SCAN", "program": "dft", "energy_above_hull_meV_per_atom": 4, "magnetic_order": "ferromagnetic"}, "notes_on_the_results": {"notes": ["At Sr1, Sr2, Sr3, Sr4, Sr5, Sr6, Sr7, Al1, Al2, Al3 and Al4, a coarser mesh of k-points may change the gradient by up to a quarter, or by 0.04 × 10²¹ V/m² where it is small.", "Where the asymmetry is near 1, Vzz's sign and axis say little.", "The remaining notes are on the crystal's structure and ground state.", "DFT often gives a metal weak moments that the real one lacks, so this one's may not be real."]}, "run_times": {"this_property": ["r²SCAN single point with electric field gradients (50 atoms, 81 k-points, spin-polarised): 4.1 min on 16 vCPUs (Intel Xeon).", "r²SCAN single point with electric field gradients on a coarser k-mesh as a check (50 atoms, 50 k-points, spin-polarised): 2.1 min on 16 vCPUs (Intel Xeon).", "Together these used 98 vCPU-minutes."]}}